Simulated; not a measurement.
{"formula": "CrRh4CuAl2", "space_group": "P4/mmm", "property": "magnetic ground state among collinear orders", "method": {"name": "r²SCAN", "program": "dft", "known_error": "On metals of V to Ni other than oxides and halides in our tests, it told rightly whether a magnet has a net moment or is an antiferromagnet in 82 of 96, made strong magnets' net moments 14% too large on average, and gave moments to 13 of 22 that have no magnetic order. Its competing phases and elements may have used any of our builds. Put on one zero, their energies agreed within 0.13 meV per atom in nine of ten, but about one magnetic run in fifty ended in another state."}, "notes": ["The moments are spins alone, and a site's is that within a sphere whose radius is about 0.4 of its atom's shortest bond.", "r²SCAN puts the magnetic metals Cr, Fe and Co too low in energy beside many of their compounds, so one that has been made can seem unstable, most of all where that element is among its competing phases.", "Plain r²SCAN's moments in the antiferromagnetic metals that we tested were about right where the measured ones are large, but 1 to 2 μB too high where those are about 2 μB or less. Plain r²SCAN also gives moments, small or large, to many metals that have no magnetic order."], "caution": "Some of these results are doubtful; see the notes after them.", "values": {"magnetic_order": "antiferromagnetic", "kind_of_order_is_decided_in_this_method": true, "net_moment_μB_per_formula_unit": 0.0, "site_moments_μB": {"Cr": [2.59, -2.59]}, "list_of_orders": [{"order": "the ground state's order (spins opposed in half of the Cr–Cr pairs at 4.20 Å, all at 5.93 Å and none at 5.98 Å)", "energy_meV_per_magnetic_atom": -33}, {"order": "spins opposed in half of the Cr–Cr pairs at 4.20 Å, all at 5.93 Å and all at 5.98 Å", "energy_meV_per_magnetic_atom": -29}, {"order": "spins opposed in all of the Cr–Cr pairs at 4.20 Å, none at 5.93 Å and none at 5.98 Å", "energy_meV_per_magnetic_atom": -25}, {"order": "spins opposed in all of the Cr–Cr pairs at 4.20 Å, none at 5.93 Å and all at 5.98 Å", "energy_meV_per_magnetic_atom": -18.9}, {"order": "parallel spins", "energy_meV_per_magnetic_atom": 0}]}, "structure": {"cell": {"a": 4.194, "c": 5.99}, "sites": [["Cr", "1a", 0, 0, 0], ["Rh", "4i", 0, 0.5, 0.2491], ["Cu", "1d", 0.5, 0.5, 0.5], ["Al", "1b", 0, 0, 0.5], ["Al", "1c", 0.5, 0.5, 0]], "relaxed_in": "r²SCAN", "starting_structure": "a calculated one from the Open Quantum Materials Database"}, "ground_state": {"method": "r²SCAN", "program": "dft", "energy_above_hull_meV_per_atom": 13}, "notes_on_the_results": {"notes": ["By their coarse meshes of k-points, the list's energies can be several meV off.", "Spins are opposed in half of the Cr–Cr pairs at 4.19 Å and in all at 5.93 Å. The spins form alternating (100) layers, 4.2 Å apart.", "This is the lowest state found from seven collinear starts. The list's distances and energies, per Cr, are from rougher runs with fewer k-points, on the structure relaxed from parallel spins. With the two compared states relaxed and with the full k-points, this state lies 34 meV per Cr below parallel spins. The list leaves out further states, from −9.0 up."]}}